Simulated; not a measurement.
{"series": "Loss of Me from MMe5 as a radical, in the gas", "what_changes": "the central atom, M", "about": "These values are gathered from the members' own records, and the series may have further members that aren't given here. A pair of members is compared in the methods that have both. The methods disagree on it if two put it in opposite orders, each by more than any stated margin, and it's otherwise too close to tell if one is within that margin. Signs are counted likewise. A percentage is null where the mean size is within the margin. Agreement between methods doesn't show that they're right.", "quantities": [{"quantity": "the reaction's enthalpy at 298 K, in kJ/mol", "methods_and_checks": ["Single points, in Gaussian bases, on PBE0-D3(BJ) structures, with shared vibrational and spin–orbit terms. CCSD(T) is in a triple-zeta basis, with MP2's correction to quadruple zeta. A member may never have been made. The check that follows covers only the members that are marked as within it. On 30 measured transition metals' bond enthalpies (nearly all to F, Cl or methyl, and none of them to Zr or Hf), ωB97M-V is off by a mean of 18 kJ/mol (4.8%), and passes the marks that were set beforehand."], "members": [{"member": "NbMe5", "ωB97M-V": 187.3, "PBE0-D3(BJ)": 186.3, "r²SCAN-D4": 185.2, "ωB97M(2)": 198.4, "CCSD(T)": 198.4}, {"member": "TaMe5", "note": "It's within the check.", "ωB97M-V": 233.1, "PBE0-D3(BJ)": 229.8, "r²SCAN-D4": 222.2, "ωB97M(2)": 242.5, "CCSD(T)": 238.0}, {"member": "MoMe5", "note": "It's within the check.", "ωB97M-V": 125.9, "PBE0-D3(BJ)": 123.1, "r²SCAN-D4": 118.3, "ωB97M(2)": 142.3, "CCSD(T)": 139.8}, {"member": "WMe5", "note": "It's within the check.", "ωB97M-V": 167.6, "PBE0-D3(BJ)": 165.0, "r²SCAN-D4": 155.1, "ωB97M(2)": 183.8, "CCSD(T)": 176.5}], "agreement": {"margin": 4.0, "all methods": {"on_each_member's_sign": {"agree": 4, "disagree": 0}, "on_each_pair's_order": {"agree": 6, "disagree": 0}}, "PBE0-D3(BJ) against ωB97M-V": {"on_each_member's_sign": {"agree": 4, "disagree": 0}, "on_each_pair's_order": {"agree": 6, "disagree": 0}, "mean_difference": -2.42, "mean_absolute_difference_as_percent_of_the_mean_size": 1.4, "mean_absolute_difference_in_changes_between_members_as_percent_of_their_mean_size": 2.1}, "r²SCAN-D4 against ωB97M-V": {"on_each_member's_sign": {"agree": 4, "disagree": 0}, "on_each_pair's_order": {"agree": 6, "disagree": 0}, "mean_difference": -8.28, "mean_absolute_difference_as_percent_of_the_mean_size": 4.6, "mean_absolute_difference_in_changes_between_members_as_percent_of_their_mean_size": 10.1}, "ωB97M(2) against ωB97M-V": {"on_each_member's_sign": {"agree": 4, "disagree": 0}, "on_each_pair's_order": {"agree": 6, "disagree": 0}, "mean_difference": 13.3, "mean_absolute_difference_as_percent_of_the_mean_size": 7.4, "mean_absolute_difference_in_changes_between_members_as_percent_of_their_mean_size": 7.6}, "CCSD(T) against ωB97M-V": {"on_each_member's_sign": {"agree": 4, "disagree": 0}, "on_each_pair's_order": {"agree": 6, "disagree": 0}, "mean_difference": 9.7, "mean_absolute_difference_as_percent_of_the_mean_size": 5.4, "mean_absolute_difference_in_changes_between_members_as_percent_of_their_mean_size": 8.6}}}, {"quantity": "the length of the bond that breaks, in Å", "methods_and_checks": ["Relaxed in PBE0-D3(BJ), in the DFT code. On 33 measured gas-phase bond lengths, PBE0-D3(BJ) is off by a mean of 0.009 Å (0.5%), and passes the marks that were set beforehand."], "members": [{"member": "NbMe5", "PBE0-D3(BJ)": 2.163}, {"member": "TaMe5", "PBE0-D3(BJ)": 2.164}, {"member": "MoMe5", "PBE0-D3(BJ)": 2.12}, {"member": "WMe5", "PBE0-D3(BJ)": 2.125}]}]}